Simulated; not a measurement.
{"step": "Si–H → bare Si + H in a nearby bond, in a cell of charge +1", "site": "a dangling bond on Si, backed by two Si and one Ge (a model of the Pb1 centre)", "place": "1.0 Å into the Si₀.₅Ge₀.₅ from interface 1, strained Si₀.₅Ge₀.₅(001) under SiO₂", "stack": "SiO₂ on strained Si₀.₅Ge₀.₅(001)", "series": ["H that leaves one passivated site, to end in a nearby bond (at H109, a dangling bond on Si, backed by two Si and one Ge (a model of the Pb1 centre)) in a stack of SiO₂ on strained Si₀.₅Ge₀.₅(001), by the charge", "the step X–H → bare X + H in a nearby bond, in a cell of charge +1 (X is the site's own atom), at the dangling bonds in a stack of SiO₂ on strained Si₀.₅Ge₀.₅(001)", "X–H → bare X + H in a nearby bond, in a cell of charge +1 (X is the site's own atom), at the dangling bond that H109 leaves in a stack of SiO₂ on Si(001) (model 3), and in stacks of the same bonding, by the channel's share of Ge"], "model": "The clean cell has 208 atoms and is 10.9 × 10.9 Å in the plane. It repeats 18 Å of Si₀.₅Ge₀.₅ and 12 Å of amorphous SiO₂, with no vacuum. In the plane the Si₀.₅Ge₀.₅ has r²SCAN's lattice constant of Si (a = 5.444 Å). The alloy is ordered, but its atoms that bond to the film's anions are all Si, and so are those that bear H. Its band edges are those of a 16-atom cell, which in r²SCAN lay within 0.06 eV (about 10% of the gap) of the mean of six random 64-atom ones. The film is one small, fully bonded network of about 2.2 g/cm³, which stands in for the glass. The channel's atoms with one, two and three bonds to O number 2, 5 and 2 at interface 1, and 2, 5 and 0 at interface 2. The cell has the bonds of a model of SiO₂ on Si(001). That is one of 48 networks that were annealed by switching bonds under a model of springs, with six H atoms on chosen sorts of site. The learned potential PET-MAD relaxed the lowest, and r²SCAN chose among eight for a low energy, a clean gap, a small field in the channel and a usual density. The cell was aged until 47 anneals and pushes with PET-MAD proposed nothing that r²SCAN put 0.01 eV lower. r²SCAN then relaxed its atoms and its period. A real interface has many local structures, and this is only one. The disorder of so small a cell leaves a built-in field of about 0.5 V/nm in the film, in HSE06, which shifts its levels with depth.", "method": "Plane-wave PAW DFT in our DFT code, with waves that fade out about a cutoff of 510 eV and end at 561, the one k-point (¼, ¼, ¼) and 0.01 eV of Gaussian smearing. A model of springs sketched routes for this step, with its possible partners and the sides from which they meet. A learned potential followed those, and proposed 4 routes. The meta-GGA r²SCAN took a single point at each one's top, and relaxed the ends of each, with all atoms free in a fixed lattice. It ran a climbing-image nudged elastic band of five inner images on 2 of them, and the one with about the lowest top is given, with a preference for the named bonds and for low ends. The screened hybrid HSE06 then relaxed that route's ends and band again. The values in the double range-separated hybrid HISS are single points on HSE06's structures. A charge's periodic images are removed by this study's own solution of Komsa and Pasquarello's model for layered dielectrics. A band edge is the bulk's in the same functional, lined up by the potential in its layer. Every functional's start, top and end were solved with a search for lower electronic states. This is one step at one site of one model, and another mechanism can be lower. The energies have no vibrations, tunnelling or temperature.", "known_errors": "Against 10 measured activation energies of H₂'s reaction with dangling bonds and of the H's loss, with zero-point terms, HSE06 was 0.35 eV off on average (16% of their size). That missed our marks, but beat predicting no change between like cases. The others' mean misses were: HISS 0.36 eV (17%), r²SCAN 0.39 eV (18%). At the Si and Ge of a channel, its barriers counted from H₂ in the gas were on average 0.33 eV too low (21%), and its energies to free an H atom 0.48 eV too high (18%). Some of the measured barriers count from H₂ dissolved in the oxide, which could move that first error by 0.1 eV (6%) either way. Those are all in Si, SiGe, SiC or SiO₂, and no other material's, passivant's or step's energy was checked. This stack's HSE06 barrier for electrons from Si₀.₅Ge₀.₅ into amorphous SiO₂, as a mean over its interfaces, is 0.70 eV (23%) under one laboratory's measurement. In 162 cases drawn at random, a wider search from another seed found a top over 0.1 eV lower in r²SCAN for 11, by up to 1.05 eV (65% of its barrier). In 124 cases, VASP's r²SCAN barrier on the same structures differed by 0.01 eV on average (0.9%).", "notes": ["In HSE06, HISS and r²SCAN the start has a hole in the stack's own bands, or on atoms further from the site. Its energy then may depend on this thin cell, so no barrier or reaction energy uses it."], "conventions": "The reaction energy is the end's less the start's. Each is this route's own local minimum, with the reactants or the products side by side, and their lowest form can lie well under it. Atoms keep their numbers in the clean stack, but for added ones and the site's own H, which follow those, and z runs across the layers. Each near atom is given in one periodic image, so a bond may cross the cell's edge. An IAO charge is an atom's charge in our DFT code's intrinsic atomic orbitals. This thin cell's gap is wider than the bulk's, so it can hold a carrier on atoms that it would leave in a thick layer.", "bonds_in_HSE06": {"broken": ["Si94–Si101", "Si102–H209"], "formed": ["Si94–H209", "Si101–H209"]}, "reverse_barrier_eV": {"HSE06": 0.6, "HISS": 0.73, "r²SCAN": 0.6}, "eV over the neutral passivated site alone and a hole at the valence edge of Si₀.₅Ge₀.₅": {"top": {"HSE06": 2.74, "HISS": 2.79, "r²SCAN": 2.81}, "end": {"HSE06": 2.13, "HISS": 2.05, "r²SCAN": 2.22}}, "paths": {"HSE06": {"distance_along_it_angstrom": [0.0, 0.78, 1.74, 2.51, 3.09, 3.76, 4.3], "uncorrected_energy_eV": [0.0, 0.19, 1.45, 2.28, 1.98, 1.73, 1.66], "lengths_angstrom": {"Si94–Si101": [2.34, 2.34, 2.38, 2.57, 2.9, 3.12, 3.1], "Si94–H209": [3.21, 2.89, 2.04, 1.57, 1.56, 1.56, 1.58], "Si101–H209": [3.85, 3.3, 2.53, 1.93, 1.64, 1.61, 1.62], "Si102–H209": [1.47, 1.46, 1.5, 1.97, 2.47, 2.93, 3.17]}}, "r²SCAN": {"distance_along_it_angstrom": [0.0, 0.74, 1.69, 2.53, 3.08, 3.68, 4.3], "uncorrected_energy_eV": [0.0, 0.17, 1.26, 2.34, 2.09, 1.83, 1.74], "lengths_angstrom": {"Si94–Si101": [2.34, 2.34, 2.38, 2.59, 2.9, 3.12, 3.11], "Si94–H209": [3.22, 2.9, 2.16, 1.57, 1.56, 1.56, 1.58], "Si101–H209": [3.86, 3.35, 2.51, 1.9, 1.64, 1.61, 1.62], "Si102–H209": [1.47, 1.46, 1.49, 2.0, 2.47, 2.89, 3.18]}}}, "hydrogen's_vibrations_in_r²SCAN": {"moving_atoms_with_all_others_held": ["H209"], "harmonic_modes_per_cm": {"start": [598, 649, 2264], "top": ["512i", 640, 1773], "end": [633, 796, 1991]}, "zero_point_energy_to_add_eV": {"barrier": {"H": -0.068, "D": -0.048}, "reverse_barrier": {"H": -0.062, "D": -0.044}, "reaction_energy": {"H": -0.006, "D": -0.004}}}, "rates": {"about": "Estimates as (kT/h) exp(−barrier/kT), with any zero-point term above, and with no entropy or tunnelling. They are for atoms that already lie as at that end, so the supply of a reactant isn't in them. A barrier under 0.15 eV has none, nor has a path with no top between its ends, or an end that is held or that lies over a dip. The isotope ratio is from the harmonic partition functions of the modes above. An error of 0.1 eV is a factor of 18 at 125 °C, and of 6 at 400 °C.", "reverse at 125 °C": {"log10_per_second": {"HSE06": 6.1, "HISS": 4.5, "r²SCAN": 6.1}, "spread_in_decades": 1.6, "rate_over_that_with_D_for_every_moving_H": 1.8}, "reverse at 400 °C": {"log10_per_second": {"HSE06": 9.1, "HISS": 8.1, "r²SCAN": 9.1}, "spread_in_decades": 1.0, "rate_over_that_with_D_for_every_moving_H": 1.6}}, "electrons_in_HSE06": {"gap of Si₀.₅Ge₀.₅, eV": 0.74, "start": {"iao_charges": {"H209": -0.06, "Si102": 0.02, "Si94": -0.09, "Si101": 1.11}, "hirshfeld_spins": {"Ge22": 0.02, "Ge25": 0.02, "Ge20": 0.02, "Ge33": 0.02}}, "top": {"iao_charges": {"H209": 0.02, "Si102": -0.06, "Si94": 0.06, "Si101": 1.16}, "hirshfeld_spins": {"Si102": 0.52}, "localised orbitals over the valence edge of Si₀.₅Ge₀.₅": [{"eV": 0.25, "spin": "down", "filling": 0.0, "largest_shares": {"Si102": 0.34, "Si94": 0.08, "H209": 0.07, "Ge86": 0.07}}]}, "end": {"iao_charges": {"H209": -0.17, "Si102": -0.08, "Si94": 0.2, "Si101": 1.31}, "hirshfeld_spins": {"Si102": 0.55}, "localised orbitals over the valence edge of Si₀.₅Ge₀.₅": [{"eV": 0.26, "spin": "down", "filling": 0.0, "largest_shares": {"Si102": 0.42, "Si94": 0.08}}]}}, "ends_in_HSE06": {"start": [{"atom": "H209", "bonds_angstrom": {"Si102": 1.472}}, {"atom": "Si102", "bonds_angstrom": {"H209": 1.472, "Si97": 2.326, "Si94": 2.33, "Ge91": 2.362}, "bond_angles_degrees": [101.9, 108.2, 109.8, 111.5, 111.7, 113.2]}, {"atom": "Si94", "bonds_angstrom": {"Si102": 2.33, "Si101": 2.338, "Si85": 2.354, "Ge86": 2.373}, "bond_angles_degrees": [101.5, 103.8, 104.4, 111.0, 116.4, 117.9]}, {"atom": "Si101", "bonds_angstrom": {"O171": 1.626, "O144": 1.642, "Si94": 2.338, "Ge93": 2.409}, "bond_angles_degrees": [106.6, 107.6, 108.0, 108.5, 109.5, 116.4]}], "end": [{"atom": "H209", "bonds_angstrom": {"Si94": 1.578, "Si101": 1.624}, "bond_angles_degrees": [151.3]}, {"atom": "Si102", "bonds_angstrom": {"Si94": 2.295, "Si97": 2.337, "Ge91": 2.356}, "bond_angles_degrees": [102.8, 106.9, 109.2]}, {"atom": "Si94", "bonds_angstrom": {"H209": 1.578, "Si102": 2.295, "Si85": 2.336, "Ge86": 2.363}, "bond_angles_degrees": [97.1, 100.4, 108.5, 109.0, 116.7, 121.7]}, {"atom": "Si101", "bonds_angstrom": {"O171": 1.599, "O144": 1.605, "H209": 1.624, "Ge93": 2.387}, "bond_angles_degrees": [89.6, 95.7, 106.6, 112.6, 115.4, 127.8]}]}, "near_atoms_in_HSE06_angstrom": {"start": {"H209": [1.19, 1.39, 1.23], "Si94": [-0.08, 0.04, -1.38], "Si101": [-1.13, -1.45, 0.08], "Si102": [1.63, 0.99, -0.11], "O171": [-1.63, -0.61, 1.37], "O144": [-0.03, -2.58, 0.55], "O152": [-0.9, 1.85, 2.07], "Si123": [-2.12, 0.78, 2.04], "Si97": [3.24, -0.62, 0.38], "Si85": [-1.43, 1.53, -2.6], "O197": [2.76, -1.4, 1.7], "Ge86": [1.15, -1.38, -2.84], "O203": [-3.42, 1.35, 1.28], "Si104": [0.98, -3.76, 0.02], "O107": [3.51, -1.74, -0.77], "Ge93": [-2.83, -2.63, -1.16], "Si125": [-0.42, 3.4, 2.32], "Ge91": [2.68, 2.76, -1.26], "Si138": [2.49, -1.37, 3.29], "O191": [1.15, 3.79, 2.13], "O108": [4.73, 0.03, 0.36], "Ge73": [2.62, 0.1, -4.08], "Si80": [-0.11, 2.79, -4.05], "O177": [3.13, 0.0, 3.82], "O174": [-2.52, -3.65, 2.39], "Si81": [4.03, 1.45, -2.7]}, "top, those over 0.1 Å from the start": {"H209": [0.0, 0.0, 0.0], "Si94": [-0.03, 0.07, -1.57], "Si102": [1.65, 1.06, -0.22], "O152": [-0.82, 1.77, 2.01], "O197": [2.68, -1.35, 1.72], "Ge86": [1.22, -1.48, -2.88], "Ge91": [2.7, 2.87, -1.29]}, "end, those over 0.1 Å from the start": {"H209": [-0.97, -0.67, -0.84], "Si94": [0.09, 0.23, -1.59], "Si101": [-1.35, -1.75, 0.31], "Si102": [1.57, 1.07, -0.06], "O171": [-1.63, -0.68, 1.46], "O152": [-0.81, 1.78, 2.03], "Si85": [-1.45, 1.61, -2.69], "O107": [3.43, -1.65, -0.75], "Ge93": [-2.94, -2.74, -1.18]}}, "other_routes_in_r²SCAN": ["Its top lies 0.09 eV over the given one's."], "in_a_second_code_eV": {"about": "r²SCAN single points on the same structures, over the start and uncorrected.", "VASP 6.6.1": {"top": 2.36, "end": 1.75}, "our DFT code": {"top": 2.34, "end": 1.74}}, "run_times": ["r²SCAN relaxation in our DFT code (208 atoms): 57 s on 16 vCPUs (AMD EPYC).", "r²SCAN single point with a search for lower states in our DFT code, 4 runs (208 atoms): 113 to 202 s each on 16 vCPUs (AMD EPYC).", "searches for saddles and their ends with a learned potential, and not DFT (208 atoms): 24 s on one shared H100.", "r²SCAN single point in our DFT code, 4 runs (208 atoms): 80 to 107 s each on 16 vCPUs (AMD EPYC).", "r²SCAN relaxation of a reaction's end in our DFT code, 8 runs (208 atoms): 160 to 213 s each on 16 vCPUs (AMD EPYC).", "r²SCAN elastic band in our DFT code, 2 runs (208 atoms): 1,117 to 1,181 s each on 32 vCPUs (AMD EPYC).", "HSE06 relaxation in our DFT code (208 atoms): 292 s on 16 vCPUs (AMD EPYC).", "HSE06 single point with a search for lower states in our DFT code, 2 runs (208 atoms): 31 to 37 s each on one H200.", "HSE06 relaxation of a reaction's end in our DFT code, 2 runs (208 atoms): 19 to 22 s each on one H200.", "HSE06 elastic band in our DFT code (208 atoms): 176 s on one H200.", "HSE06 single point with a search for lower states in our DFT code, 2 runs (208 atoms): 39 s each on one H100.", "HISS single point with a search for lower states in our DFT code, 3 runs (208 atoms): 46 to 57 s each on one H200.", "HISS single point with a search for lower states in our DFT code (208 atoms): 64 s on one H100.", "r²SCAN displacements of hydrogen in our DFT code, 3 runs (208 atoms): 387 to 625 s each on 16 vCPUs (AMD EPYC, Intel Xeon)."]}